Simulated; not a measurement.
{"formula": "Cu2MgSnTe4", "space_group": "I-4", "property": "point defect", "of": {"defect": "N on Te's site"}, "method": {"name": "DD-RSH-CAM supercell at one k-point, with the atoms held where r²SCAN+rVV10 left them after a search in PBEsol, and corrected for its size", "program": "VASP 6.6.1, with our DFT code for the band gap and the permittivities, and pydefect 0.10.1 for the correction", "known_error": "Four deep acceptors' levels were 0.4 to 1.2 eV deeper than measured."}, "notes": ["Those differ slightly, which adds to the error of any difference between the runs, and can by itself fail a check.", "Charges from +1 to −1 were calculated, in a supercell of 48 atoms whose images lie 11.6 Å apart. There, at one mean-value k-point, away from Γ, VASP relaxed eight defect structures with PBEsol, and then, with r²SCAN+rVV10, the best at each charge that the defect held. A relaxation stops, often at its first step in the second functional, once it is predicted to gain under 4 meV more in the first or 8 meV in the second, and that gain is counted. One that runs out of steps may have up to 50 meV left. The size correction (after Kumagai and Oba) uses a static permittivity of 11.8 to 12.0 by axis, from our DFT code's perturbation theory with r²SCAN. That functional gives this crystal a direct gap of only 0.30 eV, so the permittivity is a rough one, from a coarse k-mesh that avoids the points of high symmetry.", "Only the nearest neighbours are listed, so longer bonds may be left out.", "A shallow level's depth isn't the hybrid's own, since the model takes its mass and permittivity from the study in r²SCAN.", "The remaining notes are on the crystal's structure and ground state.", "The ground state's two gaps alone don't show whether spin–orbit coupling has inverted the bands.", "r²SCAN+rVV10 puts Cu's and Ag's filled d levels too high, so such a compound's gap is typically 0.6 to 1.1 eV too narrow, and can close.", "With spin–orbit coupling a gap in r²SCAN+rVV10 is usually too narrow, unless the bands are inverted, so it needn't be nearer the real one than the gap without."], "caution": "Some of these results are doubtful; see the notes after them.", "structure": {"cell": {"a": 6.178, "c": 12.358}, "sites": [["Cu", "2a", 0, 0, 0], ["Cu", "2c", 0, 0.5, 0.25], ["Mg", "2b", 0, 0, 0.5], ["Sn", "2d", 0, 0.5, 0.75], ["Te", "8g", 0.2196, 0.2509, 0.1233]], "relaxed_in": "r²SCAN+rVV10", "starting_structure": "a calculated one from the Open Quantum Materials Database"}, "values": {"host_band_gap_eV": 0.9, "stable_charges": [0, -1], "transition_levels": [{"charges": "0/-1", "above_valence_band_eV": 0.05, "below_conduction_band_eV": 0.85, "kind": "shallow acceptor"}]}, "ground_state": {"method": "r²SCAN+rVV10", "program": "our DFT code", "energy_above_hull_meV_per_atom": 30, "magnetic_order": "none"}, "notes_on_the_results": {"notes": ["VASP then ran DD-RSH-CAM on two of the defect's structures and on the perfect cell, with the atoms held. Those are the states that were stable in r²SCAN or might become so, and the hybrid hasn't tested any other charge. The valence-band top is the perfect cell's highest level, moved by r²SCAN's step from its k-point to the true top, and the gap of 0.9 eV is DD-RSH-CAM's by our DFT code. These values leave out spin–orbit coupling, which narrows the ground state's gap by 0.15 eV. DD-RSH-CAM's share of exact exchange falls from 100% at short range to 8% at long range, which is the inverse of the crystal's electronic permittivity, and is half way between at 0.4 Å. In our tests DD-RSH-CAM gives Cu₂O its measured gap, but makes those of CuCl, CuBr and CuI 0.5 to 0.8 eV too wide.", "As the Fermi level rises through the gap, the defect's charge goes from 0 to −1. (0/−1) is shallow: no deeper state of its hole was found, and a hydrogen-like model with a calculated band mass of 0.49 free-electron masses binds it by roughly 0.047 eV. No positive state was found to be stable in the gap.", "Counting from the valence-band top, the study from r²SCAN+rVV10's energies, in HSE06's gap of 0.7 eV, has (0/−1) shallow, about 0.047 eV from the valence-band top by a hydrogen-like model.", "At a charge of −1, it has 2 Cu at 1.95 Å, 1 Mg at 2.03 Å and 1 Sn at 2.08 Å, where Te had 2 Cu at 2.57 Å, 1 Mg at 2.77 Å and 1 Sn at 2.80 Å, and lies 0.3 Å off the site, and 2 Cu atoms have moved 0.8 Å towards the defect's site.", "In DD-RSH-CAM some of the charge is in a band at a charge of 0, so that state is left out.", "At a charge of −1, DD-RSH-CAM leaves a force of 1.0 eV/Å, net of any in the perfect cell, on an atom, so that state might gain up to some tenths of an eV by relaxing.", "These further numbers aren't settled. A state at a charge of 0 isn't counted, since some of the charge is in a band. If it is counted, then by DD-RSH-CAM's own states, at 0 and −1, (0/−1) lies 0.09 eV inside the valence band. The energy of so spread a hole depends on the cell. At its one k-point, the perfect crystal's highest filled level lies 0.30 eV below the valence-band top, and the hole gains up to 0.13 eV by exchange with itself."]}, "run_times": {"this_property": ["Our DFT code, r²SCAN DFPT permittivity and Born charges with their ground state (8 atoms, 144 k-points, 10×10×10 k-mesh for the density and further k-points of its own for the field's response): 2.4 min on 16 vCPUs (AMD EPYC).", "Our DFT code, RPA@r²SCAN dielectric matrix at one q-point with its ground state (8 atoms, 4 k-points, 984 empty bands, 150 eV screening cutoff): 47 s on 16 vCPUs (Intel Xeon).", "Our DFT code, DD-RSH-CAM single point, 2 runs (8 atoms, 75 k-points): 83 to 96 s each on 16 vCPUs (Intel Xeon).", "Our DFT code, DD-RSH-CAM's screened stand-in single point with band energies, 2 runs (8 atoms, 75 k-points): 2.1 min (bands at 2 k-points) and 3.5 min (bands at 3 k-points) on 16 vCPUs (Intel Xeon).", "Our DFT code, r²SCAN single point, 2 runs (8 atoms): 8 s (36 k-points) and 13 s (144 k-points) on 4 vCPUs (AMD EPYC).", "Our DFT code, r²SCAN single point with band energies, 3 runs (8 atoms, 5×5×5 k-mesh): from 11 s (bands at 3 k-points) to 29 s (bands at 80 k-points) on 4 vCPUs (AMD EPYC), summing to 53 s.", "Our DFT code, HSE06 single point with band energies, 2 runs (8 atoms, 75 k-points): 70 s (bands at 3 k-points) and 91 s (bands at 2 k-points) on 16 vCPUs.", "Our DFT code, HSE06 single point (8 atoms, 75 k-points): 54 s on 16 vCPUs (Intel Xeon).", "Our DFT code, r²SCAN single point with band energies (8 atoms, 75 k-points, bands at 4 k-points): 14 s on 4 vCPUs (Intel Xeon).", "Our DFT code, r²SCAN DFPT permittivity and Born charges with their ground state (8 atoms, 32 k-points): 14 min on 4 vCPUs (Intel Xeon).", "Our DFT code, r²SCAN DFPT Γ-point phonons with their ground state (8 atoms, 32 k-points): 14 min on 16 vCPUs (Intel Xeon).", "pydefect, finite-size charge corrections, 8 runs: 2 to 3 s each on 4 vCPUs, summing to 18 s.", "Its runs, timed or not, include those on the perfect crystal, and the semilocal search for the defect's structures."]}}